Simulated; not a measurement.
{"title": "NH₃(g) → NH₂* + H*, at two bonded surface atoms (bare Si and bare Si) on otherwise H-covered Si(110)", "sort": "dissociative adsorption", "process": "epitaxy on Si from the vapour, or its doping, pretreatment or contamination", "equation": "NH₃(g) → NH₂* + H*", "surface": "H-covered Si(110): unreconstructed. Each dangling bond bears H, except at the reacting site. The site is two bonded surface atoms (Si and Si), which are bare. What it costs to uncover a site isn't counted. In the equation, * marks a group on the surface.", "molecules": ["ammonia"], "series": [{"series": "dissociative adsorption, as the reaction changes (crystal: Si; face: (110); cover of the other sites: H; at two bonded surface atoms (bare Si and bare Si))", "what_changes": "the reaction", "here": "NH₃(g) → NH₂* + H*"}, {"series": "dissociative adsorption, as the face changes (reaction: NH₃(g) → NH₂* + H*; crystal: Si; cover of the other sites: H)", "what_changes": "the face", "here": "(110), at two bonded surface atoms (bare Si and bare Si)"}, {"series": "dissociative adsorption, as the crystal changes (reaction: NH₃(g) → NH₂* + H*; face: (110); cover of the other sites: H; site: two bonded surface atoms)", "what_changes": "the crystal", "here": "Si, at two bonded surface atoms (bare Si and bare Si)"}, {"series": "dissociative adsorption, as the site changes (reaction: NH₃(g) → NH₂* + H*; crystal: Si; face: (110); cover of the other sites: H)", "what_changes": "the site", "here": "at two bonded surface atoms (bare Si and bare Si)"}], "method": {"slab": "The slab has 5 atomic layers, and was built at the bulk's r²SCAN+rVV10 lattice constants. Its lowest layer is held, as is the underside's ending of H. The top's reconstruction and cover were chosen, and weren't tested against others. For this record DFT relaxed all but the 24 held atoms of the slab's 82 (Si₆₀H₂₂), in a periodic cell of 11.53 by 10.87 Å at 90° (1.25 nm²) that is 25 Å high.", "dft": "Plane-wave PAW DFT in our DFT code, with a cutoff of 510 eV (around which the plane waves fade out), a 2×2 mesh of k-points shifted from Γ by 0.5 and 0.5 of a step, Gaussian smearing of 0.02 eV and a dipole correction. Each gas is one molecule in a box, at the same cutoff. Structures were converged on r²SCAN+rVV10's own forces, to 0.03 eV/Å unless a doubt says otherwise, by our optimiser, in which a learned potential only chooses the next point. Each energy is then a single point with a search for lower electronic states, magnetic ones included. The values in HSE06-D3(BJ), rev-vdW-DF2 and RPBE are such single points on r²SCAN+rVV10's structures, and not those methods' own minima or saddles. RPBE has no dispersion term, so can put a state that dispersion binds, as it does a large adsorbed molecule, far too high.", "search": "Paths were searched with the potential PET-MAD (PET-MAD-S 1.6, learned from r²SCAN without spin), with D3(BJ) added. From 2 choices of reacting atoms it relaxed 110 poses with the bonds half made, tried to climb from 16 of them to saddles, and drove the bonds from 10 other starts, and found 22 paths, repeats included. 2 of the lowest paths were then tried in DFT. The record gives one that runs downhill from the gas if there is one, and otherwise the lowest, preferring those without side reactions. Each saddle has a negative curvature in DFT, and was followed down on both sides. A lower path, or another reaction altogether, may exist. Any barrier between the gas and the path's start wasn't searched for in DFT.", "clusters": "A value “on a cluster” is the slab's in HSE06-D3(BJ), plus the named method's less HSE06-D3(BJ)'s on H15NSi6, which is cut from each structure around the reacting atoms, with H on its 10 cut bonds. A gas is its own cluster. Those runs are our DFT code's, all-electron and scalar-relativistic, with the functionals in x2c-TZVPPall with added diffuse functions, and with no counterpoise correction. CCSD(T) is on restricted Hartree–Fock orbitals, with a frozen core and frozen natural orbitals, in x2c-TZVPPall, and MP2 adds the step to x2c-QZVPPall with diffuse functions, without extrapolating. Whatever the cluster leaves out, such as most of a molecule's binding by dispersion, stays the hybrid's. As a test of the cut, the change from r²SCAN+rVV10 to HSE06-D3(BJ) in the barrier differs by 0.04 eV between cluster and slab, or 4% of that value.", "zero_point_terms": "They are harmonic, from the vibrations of 12 atoms at and around the reacting bonds, with all the others held. Each is for r²SCAN+rVV10's own states, and needn't suit a method whose value is between others.", "warnings": "The optimiser's points go through the program's interface for dynamics, which can warn of a trajectory's energy whenever the search jumps to an unrelated structure. A real change of electronic state at a given structure shows against its single point, and is then listed as a doubt."}, "known_errors": ["This sort of step missed our check against measurements. Against 3 measured activation energies of hydrides' and HCl's sticking on Si(001) and Ge(001), with zero-point terms added and the lowest of our mechanisms for each, r²SCAN+rVV10 was off by 0.33 eV on average (98% of their mean size), and too low in each. On the same structures the error was 0.26 eV (77%) in HSE06-D3(BJ), 0.21 eV (62%) in rev-vdW-DF2, 0.19 eV (57%) in RPBE. An apparent activation energy of sticking is only a rough measure of the saddle's energy from the gas.", "In 94 random steps of this kind, a second search with two to four times the tries found a path more than 0.1 eV lower, or one with no barrier, in 6, where barriers averaged 1.0 eV. Six slower ones hadn't ended, and neither search can find a mechanism that wasn't among its routes.", "On our structures, mostly of non-metals, VASP's single points repeated 133 of r²SCAN+rVV10's barriers to 0.008 eV on average (1% of their mean size), and 159 reaction energies to 0.012 eV (1%). A finer k-mesh moved such values by under 0.01 eV on average (under 1%), and by 0.17 eV at most.", "Energies are electronic ones, extrapolated to no smearing, with no zero-point, thermal or entropy terms and no spin–orbit coupling. They hold for this slab and coverage, and the slab's size wasn't varied for this case."], "reacting_bonds": {"site_and_mechanism": "NH₂ goes to a surface Si atom and H to the other", "bonds_to_form": ["N83–Si5", "H84–Si2"], "bonds_to_break": ["N83–H84"]}, "outcome": "One saddle was found on the path.", "values": [{"quantity": "barrier", "definition": "The energy of the saddle less that of the path's start.", "eV": {"r²SCAN+rVV10": 1.02, "CCSD(T) on a cluster": 1.22, "HSE06-D3(BJ)": 1.16, "rev-vdW-DF2": 1.01, "RPBE": 1.0, "ωB97M-V on a cluster": 1.28}, "agreement": "The slab's 3 methods with dispersion span 0.15 eV, or 15% of r²SCAN+rVV10's value.", "zero_point_term_to_add_eV": {"r²SCAN+rVV10": -0.2}}, {"quantity": "saddle's energy from the gas", "definition": "The energy of the saddle less that of the reactants apart. It's negative where the saddle lies below the gas's level.", "eV": {"r²SCAN+rVV10": -0.55, "CCSD(T) on a cluster": -0.3, "HSE06-D3(BJ)": -0.43, "rev-vdW-DF2": -0.42, "RPBE": 0.03, "ωB97M-V on a cluster": -0.32}, "agreement": "The slab's 3 methods with dispersion agree on the sign, and span 0.13 eV, or 24% of r²SCAN+rVV10's value.", "zero_point_term_to_add_eV": {"r²SCAN+rVV10": -0.05}}, {"quantity": "reverse barrier", "definition": "The energy of the saddle less that of the path's end.", "eV": {"r²SCAN+rVV10": 1.95, "CCSD(T) on a cluster": 2.17, "HSE06-D3(BJ)": 1.98, "rev-vdW-DF2": 1.83, "RPBE": 1.87, "ωB97M-V on a cluster": 2.19}, "agreement": "The slab's 3 methods with dispersion span 0.15 eV, or 8% of r²SCAN+rVV10's value.", "zero_point_term_to_add_eV": {"r²SCAN+rVV10": -0.04}}, {"quantity": "adsorption energy", "definition": "The energy of the path's start less that of the reactants apart. It's negative where the gas binds. In that state Si5–N83 formed already, though none of the step's bonds has parted. Only places near the reacting sites were searched.", "eV": {"r²SCAN+rVV10": -1.57, "CCSD(T) on a cluster": -1.52, "HSE06-D3(BJ)": -1.59, "rev-vdW-DF2": -1.43, "RPBE": -0.96, "ωB97M-V on a cluster": -1.6}, "agreement": "The slab's 3 methods with dispersion agree on the sign, and span 0.16 eV, or 10% of r²SCAN+rVV10's value. RPBE, without dispersion, has the same sign as r²SCAN+rVV10.", "zero_point_term_to_add_eV": {"r²SCAN+rVV10": 0.15}}, {"quantity": "reaction energy", "definition": "The energy of the path's end less that of the reactants apart. It's negative where the step releases energy. The product is the minimum in which this path ends, and may not be the lowest.", "eV": {"r²SCAN+rVV10": -2.51, "CCSD(T) on a cluster": -2.47, "HSE06-D3(BJ)": -2.4, "rev-vdW-DF2": -2.25, "RPBE": -1.83, "ωB97M-V on a cluster": -2.51}, "agreement": "The slab's 3 methods with dispersion agree on the sign, and span 0.26 eV, or 10% of r²SCAN+rVV10's value. RPBE, without dispersion, has the same sign as r²SCAN+rVV10.", "zero_point_term_to_add_eV": {"r²SCAN+rVV10": -0.01}}], "rate_constants": {"about": "log₁₀ of rates in s⁻¹ over one saddle at one site, by harmonic transition-state theory. Each takes its method's energies, and r²SCAN+rVV10's quantum vibrations of the atoms that the zero-point terms cover, with those under 50 cm⁻¹ raised to that. The spread is that of the methods with dispersion. It isn't the whole error, since tunnelling, other paths, anharmonic motion and the other atoms' entropy are left out. None is given where a barrier is too low for the theory, or from a molecule that the method binds by under 3kT. They haven't been checked against measurements, and aren't rates of growth or etching.", "tables": [{"of": "From the gas over the saddle. It's for a free site and an ideal gas at 1 Torr, and holds while adsorbed molecules mostly desorb again. None is given where they would mostly fill the site.", "rates": [{"celsius": 400, "log10_per_second": {"r²SCAN+rVV10": null, "CCSD(T) on a cluster": 4.5, "HSE06-D3(BJ)": null, "rev-vdW-DF2": null, "RPBE": 2.0, "ωB97M-V on a cluster": null}}, {"celsius": 600, "log10_per_second": {"r²SCAN+rVV10": null, "CCSD(T) on a cluster": 3.9, "HSE06-D3(BJ)": 4.7, "rev-vdW-DF2": 4.6, "RPBE": 2.0, "ωB97M-V on a cluster": 4.0}}, {"celsius": 800, "log10_per_second": {"r²SCAN+rVV10": 4.8, "CCSD(T) on a cluster": 3.6, "HSE06-D3(BJ)": 4.2, "rev-vdW-DF2": 4.2, "RPBE": 2.1, "ωB97M-V on a cluster": 3.7}, "spread_in_decades": 1.2}, {"celsius": 1000, "log10_per_second": {"r²SCAN+rVV10": 4.5, "CCSD(T) on a cluster": 3.5, "HSE06-D3(BJ)": 4.0, "rev-vdW-DF2": 4.0, "RPBE": 2.2, "ωB97M-V on a cluster": 3.6}, "spread_in_decades": 1.0}]}, {"of": "From the path's start over the saddle. The molecule can desorb instead, so this doesn't rank gases by how readily they react.", "rates": [{"celsius": 400, "log10_per_second": {"r²SCAN+rVV10": 6.5, "CCSD(T) on a cluster": 5.0, "HSE06-D3(BJ)": 5.5, "rev-vdW-DF2": 6.6, "RPBE": 6.7, "ωB97M-V on a cluster": 4.6}, "spread_in_decades": 2.0}, {"celsius": 600, "log10_per_second": {"r²SCAN+rVV10": 8.0, "CCSD(T) on a cluster": 6.8, "HSE06-D3(BJ)": 7.2, "rev-vdW-DF2": 8.1, "RPBE": 8.1, "ωB97M-V on a cluster": 6.5}, "spread_in_decades": 1.6}, {"celsius": 800, "log10_per_second": {"r²SCAN+rVV10": 9.0, "CCSD(T) on a cluster": 8.0, "HSE06-D3(BJ)": 8.3, "rev-vdW-DF2": 9.0, "RPBE": 9.1, "ωB97M-V on a cluster": 7.7}, "spread_in_decades": 1.3}, {"celsius": 1000, "log10_per_second": {"r²SCAN+rVV10": 9.6, "CCSD(T) on a cluster": 8.8, "HSE06-D3(BJ)": 9.1, "rev-vdW-DF2": 9.7, "RPBE": 9.7, "ωB97M-V on a cluster": 8.6}, "spread_in_decades": 1.1}]}, {"of": "Backwards from the path's end over the saddle.", "rates": [{"celsius": 400, "log10_per_second": {"r²SCAN+rVV10": -1.8, "CCSD(T) on a cluster": -3.4, "HSE06-D3(BJ)": -2.0, "rev-vdW-DF2": -0.9, "RPBE": -1.2, "ωB97M-V on a cluster": -3.6}, "spread_in_decades": 2.7}, {"celsius": 600, "log10_per_second": {"r²SCAN+rVV10": 1.5, "CCSD(T) on a cluster": 0.2, "HSE06-D3(BJ)": 1.3, "rev-vdW-DF2": 2.2, "RPBE": 2.0, "ωB97M-V on a cluster": 0.1}, "spread_in_decades": 2.1}, {"celsius": 800, "log10_per_second": {"r²SCAN+rVV10": 3.5, "CCSD(T) on a cluster": 2.5, "HSE06-D3(BJ)": 3.4, "rev-vdW-DF2": 4.1, "RPBE": 3.9, "ωB97M-V on a cluster": 2.4}, "spread_in_decades": 1.7}, {"celsius": 1000, "log10_per_second": {"r²SCAN+rVV10": 5.0, "CCSD(T) on a cluster": 4.1, "HSE06-D3(BJ)": 4.9, "rev-vdW-DF2": 5.4, "RPBE": 5.3, "ωB97M-V on a cluster": 4.0}, "spread_in_decades": 1.4}]}]}, "notes": ["HSE06-D3(BJ)'s values, and those on a cluster that build on them, are less sure, since the program warned of the saddle (dispersion reference change)."], "states": {"about": "All of these are r²SCAN+rVV10's, unless a key names another method. An atom's number is its place in the cell, and a bonded neighbour is any atom within about 1.3 times the sum of the covalent radii, which at a saddle can be a mere contact. Energies count from the surface before the step, with any arriving gas far away. An imaginary wavenumber is from DFT's curvature along a direction that the optimiser's model gave, so its size is a lower limit. Stiff vibrations are the harmonic ones above 1300 cm⁻¹, of the atoms around the reacting bonds alone. Bader's charges are left out where their basins were doubtful, and on a slab with covalent bonds between like atoms, where their signs can mislead. Löwdin's are on another scale, and are too positive by the electrons that their orbitals miss, as their mean shows. A slab's gap and edges are those of the whole thin slab at its k-points, surface states and underside included, so they aren't the material's own. Those points omit Γ, so they can overstate even the slab's gap, and serve only to compare states. Where a molecule has no bound empty level, its LUMO is a state of its box. The dipole is the whole cell's, and is positive where its positive end is on top.", "in_order": [{"state": "the surface before the step", "is": "a minimum", "stiff_vibrations_per_cm": [2136, 2160], "bonded_neighbours_Å": {"Si2": "Si5 2.28, Si4 2.37, Si14 2.41", "Si5": "Si2 2.28, Si17 2.32, Si3 2.34"}, "loewdin_charges_e": {"Si2": -0.14, "Si5": 0.22, "mean of all atoms": 0.04}, "gap_eV": {"r²SCAN+rVV10": 1.0, "HSE06-D3(BJ)": 1.41}, "band_edges_from_the_vacuum_eV": {"r²SCAN+rVV10": {"highest_filled": -5.14, "lowest_empty": -4.15}, "HSE06-D3(BJ)": {"highest_filled": -5.35, "lowest_empty": -3.94}}, "dipole_e_Å": -0.07}, {"state": "the arriving gas", "is": "a molecule of NH₃", "lengths_Å": {"N83–H84": 1.01}, "stiff_vibrations_per_cm": [1670, 1671, 3473, 3592, 3595], "bonded_neighbours_Å": {"N83": "H84 1.01, H85 1.01, H86 1.01", "H84": "N83 1.01"}, "loewdin_charges_e": {"N83": -0.82, "H84": 0.33, "mean of all atoms": 0.04}, "homo_lumo_gap_eV": {"r²SCAN+rVV10": 6.23, "HSE06-D3(BJ)": 6.76}}, {"state": "the path's start", "is": "a minimum", "energy_eV": -1.57, "lengths_Å": {"N83–Si5": 1.95, "H84–Si2": 3.33, "N83–H84": 1.02}, "stiff_vibrations_per_cm": [1331, 1619, 1632, 2093, 2130, 3324, 3400, 3487], "bonded_neighbours_Å": {"Si2": "Si5 2.33, Si14 2.37, Si4 2.37", "Si5": "N83 1.95, Si2 2.33, Si17 2.35, Si3 2.36", "N83": "H84 1.02, H86 1.02, H85 1.02, Si5 1.95", "H84": "N83 1.02"}, "loewdin_charges_e": {"Si2": -0.28, "Si5": 0.35, "N83": -0.61, "H84": 0.37, "mean of all atoms": 0.04}, "gap_eV": {"r²SCAN+rVV10": 1.67, "HSE06-D3(BJ)": 2.08}, "dipole_e_Å": 0.39}, {"state": "the saddle", "is": "a saddle", "energy_eV": -0.55, "lengths_Å": {"N83–Si5": 1.84, "H84–Si2": 1.81, "N83–H84": 1.43}, "angles_deg": {"H84–N83–Si5": 81, "N83–H84–Si2": 123}, "imaginary_wavenumber_per_cm": 1383, "stiff_vibrations_per_cm": [1556, 2113, 2132, 3450, 3552], "bonded_neighbours_Å": {"Si2": "H84 1.81, Si5 2.32, Si14 2.35, Si4 2.35", "Si5": "N83 1.84, Si17 2.32, Si2 2.32, Si3 2.34", "N83": "H86 1.02, H85 1.02, Si5 1.84", "H84": "Si2 1.81"}, "loewdin_charges_e": {"Si2": -0.19, "Si5": 0.42, "N83": -0.71, "H84": 0.17, "mean of all atoms": 0.04}, "gap_eV": {"r²SCAN+rVV10": 1.95, "HSE06-D3(BJ)": 2.38}, "dipole_e_Å": 0.24}, {"state": "the path's end", "is": "a minimum", "energy_eV": -2.51, "lengths_Å": {"N83–Si5": 1.73, "H84–Si2": 1.5, "N83–H84": 3.68}, "stiff_vibrations_per_cm": [1570, 2137, 2146, 2149, 3524, 3615], "bonded_neighbours_Å": {"Si2": "H84 1.50, Si5 2.34, Si4 2.35, Si14 2.35", "Si5": "N83 1.73, Si2 2.34, Si3 2.35, Si17 2.37", "N83": "H86 1.01, H85 1.01, Si5 1.73", "H84": "Si2 1.50"}, "loewdin_charges_e": {"Si2": 0.12, "Si5": 0.53, "N83": -0.84, "H84": -0.05, "mean of all atoms": 0.04}, "gap_eV": {"r²SCAN+rVV10": 2.06, "HSE06-D3(BJ)": 2.5}, "dipole_e_Å": 0.04}]}, "structures": {"about": "Positions in Å of the reacting groups and the atoms that hold them, with the vacuum along +z. The slab is periodic in its plane, so two bonded atoms may be printed a cell apart. The minima and saddles are r²SCAN+rVV10's.", "the path's start": "Si2 3.83 1.14 15.18; Si3 7.68 1.37 14.84; Si4 2.02 2.65 14.87; Si5 5.63 2.54 14.70; Si14 3.85 0.06 13.06; Si17 5.76 4.08 12.94; N83 5.69 3.72 16.24; H84 5.63 3.18 17.10; H85 4.89 4.36 16.23; H86 6.54 4.30 16.28", "the saddle": "Si2 3.85 1.26 14.97; Si3 7.68 1.37 14.83; Si4 1.98 2.68 14.84; Si5 5.71 2.63 14.71; Si14 3.82 -0.04 13.02; Si17 5.78 4.15 12.96; N83 5.41 3.15 16.45; H84 4.66 1.92 16.45; H85 4.73 3.89 16.59; H86 6.19 3.27 17.08", "the path's end": "Si2 3.85 1.36 14.88; Si3 7.69 1.35 14.88; Si4 1.93 2.70 14.88; Si5 5.77 2.70 14.94; Si14 3.85 0.00 12.96; Si17 5.77 4.05 12.99; N83 5.77 3.58 16.43; H84 3.82 0.47 16.09; H85 4.96 4.13 16.68; H86 6.62 4.07 16.70"}, "run_times": ["relaxations with the learned potential PET-MAD and D3(BJ) (82 atoms): 29 s on 8 vCPUs (AMD EPYC).", "search for the step's paths with the learned potential PET-MAD and D3(BJ) (86 atoms): 1,544 s on 16 vCPUs (Intel Xeon).", "r²SCAN+rVV10 relaxation in our DFT code, with the learned potential PET-MAD choosing the steps, 2 runs (82 to 86 atoms): 37 to 56 s each on 16 vCPUs (AMD EPYC).", "r²SCAN+rVV10 single point in our DFT code, with a search for lower electronic states, 5 runs (82 to 86 atoms): 72 to 87 s each on 16 vCPUs (AMD EPYC).", "r²SCAN+rVV10 relaxation of a molecule in our DFT code, with the learned potential PET-MAD choosing the steps (4 atoms): 12 s on 8 vCPUs (AMD EPYC).", "r²SCAN+rVV10 single point of a molecule in our DFT code, with a search for lower electronic states (4 atoms): 13 s on 8 vCPUs (AMD EPYC).", "r²SCAN+rVV10 search for saddles and their ends in our DFT code, with the learned potential PET-MAD choosing the steps (86 atoms): 461 s on 16 vCPUs (AMD EPYC).", "rev-vdW-DF2 single point of a molecule in our DFT code, with a search for lower electronic states (4 atoms): 10 s on 8 vCPUs (AMD EPYC).", "RPBE single point of a molecule in our DFT code, with a search for lower electronic states (4 atoms): 6 s on 8 vCPUs (AMD EPYC).", "HSE06-D3(BJ) single point of a molecule in our DFT code, with a search for lower electronic states (4 atoms): 11 s on 8 vCPUs (AMD EPYC).", "rev-vdW-DF2 single point in our DFT code, with a search for lower electronic states (82 atoms): 43 s on 16 vCPUs (AMD EPYC).", "RPBE single point in our DFT code, with a search for lower electronic states (82 atoms): 32 s on 16 vCPUs (AMD EPYC).", "HSE06-D3(BJ) single point in our DFT code, with a search for lower electronic states (82 atoms): 18 s on one H200.", "rev-vdW-DF2 single points on 3 structures in our DFT code, with a search for lower electronic states (86 atoms): 166 s on 16 vCPUs (AMD EPYC).", "RPBE single points on 3 structures in our DFT code, with a search for lower electronic states (86 atoms): 142 s on 16 vCPUs (AMD EPYC).", "HSE06-D3(BJ) single points on 3 structures in our DFT code, with a search for lower electronic states (86 atoms): 40 s on one H200.", "r²SCAN+rVV10 force constants by finite differences in our DFT code, 4 runs (82 to 86 atoms): 259 to 647 s each on 16 vCPUs (AMD EPYC).", "r²SCAN+rVV10 force constants by finite differences in our DFT code (4 atoms): 40 s on 8 vCPUs (AMD EPYC).", "single points of a molecule or a capped cluster in HSE06-D3(BJ), ωB97M-V, r²SCAN+rVV10, in a triple-zeta basis, in our DFT code, 5 runs (4 to 22 atoms): 6 to 32 s each on 8 vCPUs (AMD EPYC).", "CCSD(T) of a molecule or a capped cluster in a triple-zeta basis, with MP2 in a quadruple-zeta one, in our DFT code, 4 runs (18 to 22 atoms): 45 to 181 s each on 16 vCPUs (AMD EPYC).", "CCSD(T) of a molecule or a capped cluster in a triple-zeta basis, with MP2 in a quadruple-zeta one, in our DFT code (4 atoms): 5 s on 8 vCPUs (AMD EPYC)."]}